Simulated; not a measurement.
{"formula": "Sr2Mg3Au2", "space_group": "C2/m", "property": "Bader charges", "method": {"name": "r²SCAN, with Bader's analysis of the density", "program": "our DFT code", "known_error": "In our tests on over 100 crystals, our DFT code's and VASP's mean charges of an element differed by 0.01 e in the median, and by about 0.3 e at most, in perchlorates, where our DFT code's match a calculation with all the electrons."}, "notes": ["Sites are numbered by element in the order of the structure's list, and are given only where an element's atoms differ by 0.05 e or more.", "A Bader charge is not an oxidation state: in a salt it's usually smaller, and in an alloy it also counts how the atoms share the space.", "Our own script averages the atoms' charges, and gives any maximum of the density on a bond between two like atoms of a non-metal or metalloid to those atoms.", "Electrons between the atoms, as in an electride, count as an atom's unless the density has a maximum there.", "The values leave out spin–orbit coupling."], "values": {"mean_charges_e": {"Sr": 1.29, "Mg": 1.02, "Au": -2.82}, "charges_of_unlike_sites_e": {"Mg1": 1.22, "Mg2": 0.92}, "mean_basin_volumes_Å3": {"Sr": 22.1, "Mg": 14.6, "Au": 48.1}}, "structure": {"cell": {"a": 11.467, "b": 4.442, "c": 8.05, "beta": 116.13}, "sites": [["Sr", "4i", 0.3621, 0, 0.2199], ["Mg", "2a", 0, 0, 0], ["Mg", "4i", 0.145, 0, 0.4325], ["Au", "4i", 0.355, 0, 0.7875]], "relaxed_in": "r²SCAN", "starting_structure": "a calculated one from the Alexandria database"}, "ground_state": {"method": "r²SCAN", "program": "our DFT code", "energy_above_hull_meV_per_atom": 16, "magnetic_order": "none"}, "run_times": {"this_property": ["Our DFT code, r²SCAN single point with Bader charges (7 atoms, 480 k-points): 10 s on 16 vCPUs (AMD EPYC)."]}}